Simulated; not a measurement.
{"material": "amorphous La₄₈Hf₂₅Al₁₇Mg₁₀ oxynitride with 29% N", "family": "amorphous high-κ oxides", "design": {"base": "La", "second": "Al", "second_percent": 17, "third": "Hf", "third_percent": 25, "fourth": "Mg", "fourth_percent": 10, "nitrogen": 29}, "nominal_atomic_percent": {"Al": 7.16, "Hf": 10.52, "La": 20.21, "Mg": 4.21, "N": 16.79, "O": 41.11}, "method": "One cell of this glass, which learned potentials quenched from the melt and DFT then relaxed. One cell's values scatter about the glass's. Springs kept the hot anions from pairing. So fast a quench leaves more disorder than a real glass has, and the composition may really crystallise or unmix. VASP then calculated the cells in r²SCAN+rVV10 at one k-point, without spin. A cell counts as relaxed if no force is over 0.15 eV/Å. A learned potential proposes how the ions follow a strain or a field, and directions in which it slides are pinned. That can leave one cell's modulus a fifth too high. The moduli are Voigt's averages, an upper bound. Neighbours are counted within 1.32 times the cation's usual distance to its three nearest anions, and their means are over the cations. The mean bond length averages each kind of bond's median. The formation energy is from the elements' crystals and molecules, whose runs had their own cutoff and k-meshes, with no correction. The electrons' responses are plain r²SCAN's. The spectrum is of independent electrons on a finer mesh, with the empty bands raised by HSE06's shift. Tauc's line is fitted where α is 30,000 to 200,000 per cm, and no gap is given where it ends well below the cells' lowest transitions. The index is at 633 nm, from ε∞ in a finite field, with that spectrum's dispersion.", "check_against_measurements": {"summary": "Against measurements on dense films and bulk glasses of oxides and oxynitrides, this method's mean error, and its root-mean-square error in a change, were: density 1% low and 5% (45 cases); Young's modulus 18% low and 21% (29 cases); index 1% high and 3% (34 cases); dielectric constant κ 3% low and 37% (76 cases); Tauc gap 13% low and 23% (31 cases, and 1 with no value). Over amorphous materials of all sorts, they were 1% high and 2% for 50 bond lengths, and 1% high and 13% for 53 coordination numbers. No formation energy or thermal conductivity was compared.", "properties": {"density": {"bar": "met", "least_change_taken_as_resolved": "12%"}, "Young's modulus": {"bar": "missed, with an error in a change of 21% (23% among films), against a bar of 11% and 64% for predicting no change", "least_change_taken_as_resolved": "26%"}, "refractive index": {"bar": "missed, with an error in a change of 4.1% among films, against a bar of 3.5% and 19% for predicting no change", "least_change_taken_as_resolved": "7%"}, "dielectric constant κ": {"bar": "missed, with an error in a change of 37% (45% among films), against a bar of 15% and 90% for predicting no change", "least_change_taken_as_resolved": "57%"}, "Tauc gap": {"bar": "missed, with an error in a change of 23%, against a bar of 9% and 39% for predicting no change", "least_change_taken_as_resolved": "26%"}, "mean bond length": {"bar": "missed, with an error in a change of 2.7% among films, against a bar of 2% and 22% for predicting no change", "least_change_taken_as_resolved": "4%"}, "mean coordination number": {"bar": "missed, with an error in a change of 13% (15% among films), against a bar of 10% and 69% for predicting no change", "least_change_taken_as_resolved": "17%"}}}, "known_limit": "In the comparison with measurements, five of nine films with much La or Zr had a calculated κ of 1.6 to 1.8 times the measured one, though two of LaLuO₃ had a third too little. So a rise in κ that comes from adding either may not be real.", "atoms_in_the_cell": {"Al": 7, "Hf": 11, "La": 20, "Mg": 4, "N": 17, "O": 41}, "density_g_per_cm3": 6.552, "youngs_modulus_gpa": 107.015, "mean_coordination": 5.595, "mean_bond_length_angstrom": 2.28, "formation_energy_ev_per_atom": -2.914, "static_dielectric_constant": 22.301, "refractive_index": 2.201, "tauc_gap_ev": 3.631, "bulk_modulus_gpa": 90.673, "shear_modulus_gpa": 41.056, "electronic_dielectric_constant": 4.61, "hse06_gap_between_levels_at_gamma_ev": 3.62, "failures": [], "structure_from_the_learned_potential": {"cubic_cell_side_angstrom": 11.464, "positions_angstrom": {"Al": [[2.447, 2.984, 4.788], [8.017, 11.317, 11.391], [9.13, 10.405, 8.798], [6.544, 10.395, 9.008], [10.648, 10.0, 1.298], [6.762, 3.328, 5.829], [3.927, 9.824, 8.206]], "Hf": [[4.179, 3.044, 2.132], [2.097, 2.92, 11.367], [5.894, 11.39, 2.466], [7.67, 8.289, 2.865], [6.637, 5.641, 4.167], [1.782, 7.23, 6.669], [0.907, 7.322, 0.401], [0.319, 1.639, 8.969], [5.561, 1.63, 10.867], [9.686, 1.04, 6.683], [0.913, 4.281, 2.645]], "La": [[9.978, 3.766, 5.014], [8.552, 7.65, 10.214], [9.592, 5.91, 1.919], [4.349, 9.012, 4.596], [4.08, 1.988, 7.839], [6.488, 0.064, 5.864], [7.955, 3.092, 9.048], [3.55, 6.267, 2.646], [10.106, 2.427, 0.656], [9.338, 11.353, 3.512], [6.34, 4.984, 0.127], [2.319, 0.159, 2.511], [6.07, 6.448, 8.039], [11.143, 5.129, 9.512], [0.742, 9.451, 9.269], [1.754, 11.043, 6.169], [0.572, 8.435, 3.705], [9.346, 8.334, 6.237], [3.236, 5.735, 9.872], [4.708, 8.903, 11.408]], "Mg": [[1.128, 3.93, 6.871], [2.652, 0.255, 10.325], [3.868, 5.219, 5.819], [7.331, 3.069, 2.438]], "N": [[8.186, 2.416, 6.695], [0.799, 6.354, 2.303], [5.986, 5.051, 6.017], [6.778, 10.029, 3.758], [5.548, 3.239, 9.608], [7.945, 9.998, 10.167], [4.345, 10.717, 6.598], [2.845, 7.038, 4.942], [10.446, 3.796, 2.753], [2.021, 0.615, 8.393], [8.363, 6.767, 4.115], [0.232, 8.415, 5.951], [9.574, 8.936, 2.445], [0.416, 9.243, 0.192], [3.625, 1.477, 0.11], [10.445, 0.171, 8.511], [3.284, 4.171, 3.647]], "O": [[4.512, 1.261, 3.071], [5.42, 0.269, 9.283], [7.859, 5.381, 9.623], [5.518, 2.113, 6.018], [7.815, 1.5, 10.772], [0.858, 3.861, 4.781], [5.26, 6.73, 10.367], [1.972, 2.551, 1.994], [11.189, 2.597, 7.238], [2.485, 8.906, 7.618], [10.254, 3.019, 9.885], [1.245, 6.969, 9.856], [10.03, 8.872, 8.647], [7.708, 10.854, 7.749], [2.954, 3.512, 6.418], [10.433, 6.588, 11.268], [5.626, 7.3, 3.491], [3.214, 9.916, 9.948], [4.314, 10.006, 2.129], [5.717, 4.707, 2.532], [3.557, 6.184, 7.639], [9.535, 11.363, 0.831], [0.525, 4.153, 0.438], [3.544, 4.373, 0.578], [9.213, 10.726, 5.741], [0.106, 10.826, 2.614], [6.339, 11.124, 0.552], [1.716, 3.595, 9.389], [2.199, 1.263, 4.705], [5.943, 2.664, 1.105], [8.352, 4.083, 0.985], [7.52, 1.165, 2.86], [7.604, 3.751, 4.264], [7.436, 7.269, 1.072], [5.445, 9.026, 8.777], [2.986, 7.359, 0.505], [0.543, 5.683, 7.344], [10.366, 1.501, 4.883], [0.836, 1.316, 10.971], [7.929, 7.56, 7.799], [2.315, 9.931, 4.168]]}}, "structure_relaxed_by_dft": {"cubic_cell_side_angstrom": 11.449, "positions_angstrom": {"Al": [[2.446, 2.969, 4.786], [8.005, 11.315, 11.389], [9.138, 10.382, 8.814], [6.553, 10.422, 9.004], [10.638, 9.983, 1.272], [6.755, 3.319, 5.819], [3.936, 9.823, 8.214]], "Hf": [[4.178, 3.05, 2.134], [2.083, 2.915, 11.365], [5.89, 11.389, 2.442], [7.648, 8.283, 2.841], [6.631, 5.622, 4.157], [1.787, 7.206, 6.682], [0.901, 7.311, 0.386], [0.323, 1.632, 8.961], [5.549, 1.64, 10.855], [9.62, 0.972, 6.712], [0.912, 4.267, 2.669]], "La": [[9.965, 3.701, 5.031], [8.515, 7.651, 10.227], [9.593, 5.905, 1.931], [4.341, 9.005, 4.594], [4.067, 1.99, 7.839], [6.456, 0.055, 5.857], [7.957, 3.081, 9.031], [3.549, 6.262, 2.642], [10.078, 2.424, 0.675], [9.323, 11.323, 3.5], [6.333, 4.968, 0.117], [2.322, 0.166, 2.5], [6.068, 6.441, 8.028], [11.086, 5.117, 9.516], [0.742, 9.458, 9.22], [1.746, 11.017, 6.156], [0.581, 8.441, 3.709], [9.357, 8.307, 6.231], [3.228, 5.713, 9.861], [4.713, 8.887, 11.396]], "Mg": [[1.111, 3.92, 6.878], [2.642, 0.239, 10.351], [3.851, 5.188, 5.8], [7.336, 3.063, 2.417]], "N": [[8.189, 2.435, 6.672], [0.776, 6.344, 2.305], [5.977, 5.047, 6.005], [6.783, 10.036, 3.734], [5.542, 3.271, 9.612], [7.94, 9.996, 10.162], [4.357, 10.686, 6.583], [2.824, 7.037, 4.936], [10.434, 3.766, 2.754], [2.036, 0.594, 8.403], [8.359, 6.748, 4.086], [0.282, 8.479, 5.979], [9.565, 8.901, 2.408], [0.418, 9.23, 0.161], [3.617, 1.468, 0.147], [10.466, 0.135, 8.502], [3.279, 4.165, 3.661]], "O": [[4.537, 1.276, 3.087], [5.403, 0.292, 9.258], [7.94, 5.39, 9.535], [5.506, 2.115, 6.005], [7.792, 1.507, 10.768], [0.856, 3.849, 4.792], [5.275, 6.715, 10.333], [1.974, 2.56, 2.002], [11.164, 2.575, 7.241], [2.524, 8.868, 7.635], [10.237, 2.992, 9.869], [1.24, 6.929, 9.84], [10.01, 8.836, 8.665], [7.744, 10.978, 7.787], [2.931, 3.493, 6.42], [10.408, 6.597, 11.251], [5.626, 7.296, 3.496], [3.221, 9.893, 9.954], [4.315, 10.013, 2.116], [5.687, 4.712, 2.52], [3.536, 6.149, 7.619], [9.532, 11.352, 0.823], [0.518, 4.152, 0.444], [3.523, 4.368, 0.572], [9.162, 10.652, 5.74], [0.1, 10.813, 2.592], [6.318, 11.108, 0.524], [1.721, 3.577, 9.384], [2.18, 1.256, 4.687], [5.932, 2.683, 1.098], [8.352, 4.093, 0.971], [7.564, 1.155, 2.732], [7.576, 3.732, 4.244], [7.376, 7.285, 1.044], [5.461, 9.05, 8.778], [2.978, 7.343, 0.518], [0.475, 5.675, 7.314], [10.345, 1.431, 4.928], [0.837, 1.307, 10.969], [7.844, 7.658, 7.735], [2.327, 9.929, 4.137]]}}, "run_times": ["melt and quench on the learned potential PET-MAD-S 1.6 (with VASP's single points, to correct its pressure), 6 runs (100 to 102 atoms): 5,078 to 5,524 s each on 4 vCPUs (AMD EPYC).", "r²SCAN+rVV10 relaxation in VASP, 6 runs (100 to 102 atoms): 808 to 2,258 s each on 16 vCPUs (AMD EPYC, Intel Xeon).", "r²SCAN response to a field in VASP, 4 runs (100 to 102 atoms): 1,491 to 4,678 s each on 16 vCPUs (AMD EPYC, Intel Xeon).", "r²SCAN+rVV10 force constants in VASP, 4 runs (100 to 102 atoms): 1,178 to 2,326 s each on 16 vCPUs (AMD EPYC, Intel Xeon).", "r²SCAN+rVV10 elastic constants in VASP, 6 runs (100 to 102 atoms): 1,393 to 5,029 s each on 16 vCPUs (AMD EPYC, Intel Xeon).", "HSE06 levels in VASP, 4 runs (100 to 102 atoms): 278 to 538 s each on 16 vCPUs (AMD EPYC, Intel Xeon).", "r²SCAN optical spectrum in VASP, 4 runs (100 to 102 atoms): 1,055 to 1,469 s each on 16 vCPUs (AMD EPYC, Intel Xeon)."]}